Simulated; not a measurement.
{"formula": "TiCoNi2", "space_group": "I4/mmm", "property": "electric field gradients and quadrupole couplings", "method": {"name": "r²SCAN", "program": "our DFT code", "known_error": "In our tests on 74 crystals, none a known magnet or with a U, 83 quadrupole couplings lay typically 10% from the measured ones, but small ones can be far off, and in four salts with nearly degenerate d orbitals Fe's Mössbauer splittings were mostly 1.6 to 3 times too large."}, "notes": ["The gradients are for atoms at rest. Vzz is the tensor's principal value of largest size. A coupling is the size of eQVzz/h, for the isotope's tabulated quadrupole moment Q (Stone, IAEA, INDC(NDS)-0833, 2021).", "The gradient at Ni is less sure than the known error says. In our repeats of gradients over 0.3 × 10²¹ V/m² that passed our other checks, our DFT code's and VASP's sizes differed by over a quarter at 17 of 48 sites of Ni and 12 of 44 of Ir, against 4% of all others.", "The gradients are those of the magnetic state, whose order, uneven filling of the orbitals or slight distortion can give a site a gradient or an asymmetry that the structure's symmetry forbids. Where it makes a site's atoms differ, the largest is given. An NQR line leaves out the hyperfine field of that order, which would split it.", "The remaining notes are on the crystal's structure and ground state.", "r²SCAN puts the magnetic metals Cr, Fe and Co too low in energy beside many of their compounds, so one that has been made can seem unstable, most of all where that element is among its competing phases.", "r²SCAN can give a metal moments that are too large, or that the real one lacks, and can choose the wrong order."], "caution": "Some of these results are doubtful; see the notes after them.", "structure": {"cell": {"a": 3.543, "c": 7.376}, "sites": [["Ti", "2a", 0, 0, 0], ["Co", "2b", 0, 0, 0.5], ["Ni", "4d", 0, 0.5, 0.25]], "relaxed_in": "r²SCAN", "starting_structure": "a calculated one from the Alexandria database"}, "values": {"sites": {"Ti": {"Vzz_1e21_V_per_m2": -0.72, "asymmetry": 0.0, "isotope": "49Ti", "quadrupole_coupling_size_MHz": 4.28, "highest_NQR_line_MHz": 0.918}, "Co": {"Vzz_1e21_V_per_m2": -6.78, "asymmetry": 0.0, "Vzz_axis": "along c", "isotope": "59Co", "quadrupole_coupling_size_MHz": 68.9, "highest_NQR_line_MHz": 14.8}, "Ni": {"Vzz_1e21_V_per_m2": -0.22, "asymmetry": 0.0, "isotope": "61Ni", "quadrupole_coupling_size_MHz": 0.85, "highest_NQR_line_MHz": 0.425}}}, "ground_state": {"method": "r²SCAN", "program": "our DFT code", "energy_above_hull_meV_per_atom": 57, "magnetic_order": "ferromagnetic"}, "notes_on_the_results": {"notes": ["By Löwdin's projections, Co's d orbitals hold 7.81 electrons, and dxy + dx²−y² − (dxz + dyz)/2 − dz² is −0.07, with z along the axis of Vzz. These counts move charge from anions to cations, so they compare only between sites with like neighbours, and to about 0.03 electron. A positive imbalance makes Vzz more positive, but uneven p orbitals, which aren't counted, often outweigh it.", "At Ti and Ni, a coarser mesh of k-points may change the gradient by up to a quarter, or by 0.04 × 10²¹ V/m² where it is small.", "The remaining notes are on the crystal's structure and ground state.", "Another structure of this formula, one from the Materials Project in space group Amm2, lies 25 meV per atom below the crystal."]}, "run_times": {"this_property": ["Our DFT code, r²SCAN single point with electric field gradients, 2 runs (4 atoms, spin-polarised): 72 s (8,192 k-points) and 1.9 min (21,296 k-points) on 16 vCPUs (Intel Xeon).", "Our DFT code, r²SCAN single point (4 atoms, 4,800 k-points, spin-polarised): 2.5 min on 4 vCPUs (Intel Xeon).", "Together these used 59 vCPU-minutes."]}}